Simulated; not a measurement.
{"formula": "SrLaFeSnO6", "space_group": "Pc", "property": "relaxed structure and formation energy", "method": {"name": "r²SCAN+U (U = 2.5 eV on Fe)", "program": "dft", "known_error": "On oxides and halides with a U in our tests, it missed measured formation enthalpies by 0.03 eV per atom and volumes by 1% on average. Its competing phases and elements may have used any of our builds. Put on one zero, their energies agreed within 0.13 meV per atom in nine of ten, but about one magnetic run in fifty ended in another state."}, "notes": ["A learned potential took the relaxation's first steps, and DFT finished it. No distortion of lower symmetry was looked for, except any that an order of spins or orbitals brings, so the crystal may be unstable against one.", "The values with spin–orbit coupling rest on a further run, with no atom moved and the spins started along c. All the others leave it out.", "The hull is built from a list of measured and predicted phases of these elements, in the same method. Most of those were relaxed by a learned potential and then loosely by DFT, which in a few left the potential's cell as it was.", "The energies of the metals with a U, and of O₂, F₂ and Cl₂, each have a shift that is fitted to measured formation enthalpies.", "A label such as O1 counts that element's sites, in the structure's order.", "Our list of phases has no other structure of this formula, so none was compared.", "The relaxed crystal is itself among the listed phases, one from the Materials Project.", "Its gap is called direct or indirect in the zone of the magnetic cell, which is twice as large as the crystal's primitive cell and folds its bands.", "In our tests on oxides, the gap in r²SCAN with a U missed measured ones by 0.5 eV on average, and was about as often too wide as too narrow.", "r²SCAN+U can choose the wrong magnetic order, or give one to a crystal that really has none."], "structure": {"cell": {"a": 5.644, "b": 5.68, "c": 9.771, "beta": 125.16}, "sites": [["Sr", "2a", 0, 0.2231, 0], ["La", "2a", 0.4846, 0.2874, 0.4993], ["Fe", "2a", 0.2445, 0.2481, 0.7504], ["Sn", "2a", 0.7441, 0.2466, 0.2498], ["O", "2a", 0.0064, 0.4708, 0.7877], ["O", "2a", 0.0783, 0.0371, 0.292], ["O", "2a", 0.4264, 0.4731, 0.2117], ["O", "2a", 0.4906, 0.0421, 0.7078], ["O", "2a", 0.5586, 0.2707, 0.9974], ["O", "2a", 0.9128, 0.236, 0.5016]], "relaxed_in": "r²SCAN+U (U = 2.5 eV on Fe)", "before_relaxation": {"source": "a calculated one from the Materials Project", "space_group": "Pc", "cell": {"a": 5.69, "b": 5.743, "c": 9.856, "beta": 125.1}, "sites": [["Sr", "2a", 0, 0.2221, 0], ["La", "2a", 0.4818, 0.2918, 0.4993], ["Fe", "2a", 0.2436, 0.2478, 0.7501], ["Sn", "2a", 0.7435, 0.246, 0.2498], ["O", "2a", 0.0091, 0.4702, 0.7903], ["O", "2a", 0.0841, 0.0386, 0.2951], ["O", "2a", 0.4219, 0.4742, 0.2085], ["O", "2a", 0.488, 0.0448, 0.7044], ["O", "2a", 0.5608, 0.2751, 0.9965], ["O", "2a", 0.906, 0.2337, 0.5022]]}}, "values": {"formation_energy_eV_per_atom": -2.685, "energy_above_hull_meV_per_atom": 24, "band_gap_eV": 2.79, "gap_is_direct": false, "least_direct_gap_eV": 2.8, "density_g_per_cm3": 6.45, "volume_Å3_per_atom": 12.8, "magnetic_order": "antiferromagnetic", "kind_of_order_is_decided_in_this_method": true, "net_moment_μB_per_formula_unit": 0.0, "formation_energy_with_spin_orbit_eV_per_atom": -2.683, "band_gap_with_spin_orbit_eV": 2.77, "dimensions_of_bonding": 3, "is_polar": true, "nearest_neighbours_Å": {"Fe–O": 2.01, "Sn–O": 2.06, "La–O": 2.42, "Sr–O": 2.49}, "neighbours": {"Sr": "10 O at 2.49 to 3.18 Å [2 more O at 3.29 to 3.30 Å]", "La": "10 O (8 at 2.42 to 2.85 and 2 at 3.20 to 3.25 Å) [2 more O at 3.43 Å]", "Fe": "6 O (1 at 2.01, 3 at 2.03 and 2 at 2.04 Å) [FeO₆ octahedron, angles 86 to 93°]", "Sn": "6 O (4 at 2.06 and 2 at 2.07 Å) [SnO₆ octahedron, angles 86 to 93°]", "O1 and O3": "1 Fe at 2.03 to 2.04 Å, 1 Sn at 2.06 to 2.07 Å (Fe–O–Sn 159°), 1 Sr at 2.52 Å and 2 La at 2.65 to 2.85 Å", "O2 and O4": "1 Fe at 2.03 Å, 1 Sn at 2.06 Å (Fe–O–Sn 154°), 1 La at 2.45 to 2.46 Å and 2 Sr at 2.75 to 2.83 Å", "O5": "1 Fe at 2.01 Å, 1 Sn at 2.06 Å (Fe–O–Sn 157°), 1 Sr at 2.49 Å and 2 La at 2.55 and 3.20 Å", "O6": "1 Fe at 2.04 Å, 1 Sn at 2.07 Å (Fe–O–Sn 153°), 1 La at 2.42 Å and 2 Sr at 2.66 and 3.11 Å"}, "shortest_distances_of_other_pairs_Å": {"La–Fe": 3.3, "La–Sn": 3.32, "Sr–Sn": 3.33, "Sr–Fe": 3.34, "Sr–La": 3.9, "Fe–Sn": 3.98}, "lowest_mixture_of_other_formulas": [{"formula": "LaFeO3", "space_group": "Pnma", "share_of_atoms": 0.5, "formation_energy_eV_per_atom": -2.848, "structure_is_from": "the Materials Project"}, {"formula": "SrSnO3", "space_group": "Pnma", "share_of_atoms": 0.5, "formation_energy_eV_per_atom": -2.571, "structure_is_from": "the Materials Project"}], "energy_above_that_mixture_meV_per_atom": 24}, "notes_on_the_results": {"notes": ["Through its 10 O, Sr shares faces with 2 La, 2 Fe and 2 Sn, edges with 4 La, 2 Fe and 2 Sn, and corners with 8 Sr. Through its 10 O, La shares faces with 2 Sr, 2 Fe and 2 Sn, edges with 4 Sr, 2 Fe and 2 Sn, and corners with 8 La. Through its 6 O, Fe shares faces with 2 Sr and 2 La, edges with 2 Sr and 2 La, and corners with 6 Sn. Through its 6 O, Sn shares faces with 2 Sr and 2 La, edges with 2 Sr and 2 La, and corners with 6 Fe.", "The formation energy is relative to fcc Sr (ferromagnetic in r²SCAN, unlike the real metal; the moments lower that metal by about 8 meV per Sr atom), double hcp La, Fe's fitted energy, grey Sn and O₂'s fitted energy.", "Occupations of the d shells' natural orbitals, out of 1 for each spin, with U = 2.5 eV on Fe: Fe, majority 1.00 × 3, 0.99 × 2 and minority 0.25 × 2, 0.10 × 2, 0.09."]}, "run_times": {"relaxation_and_ground_state": ["The learned potential PET-OMat, first guess at the structure, which DFT may not use (20 atoms): 14 s on 4 vCPUs (AMD EPYC).", "r²SCAN+U single point, 7 runs: from 21 s (20 atoms, 36 k-points, light settings) to 11 min (40 atoms, 96 k-points, spin-polarised) on 4 vCPUs, summing to 15 min.", "r²SCAN+U single point, 13 runs (spin-polarised): from 12 s (40 atoms, 16 k-points, light settings) to 2.0 min (40 atoms, 96 k-points) on 16 vCPUs (AMD EPYC), summing to 4.9 min.", "r²SCAN+U relaxation (20 atoms, 36 k-points, spin-polarised, 5 steps): 55 s on 4 vCPUs (AMD EPYC).", "r²SCAN+U single point with band energies, 3 runs (40 atoms, spin-polarised): from 19 s (18 k-points, bands at 12 k-points) to 4.7 min (96 k-points, bands at 69 k-points) on 16 vCPUs, summing to 6.4 min.", "r²SCAN+U+SOC single point with band energies (40 atoms, 18 k-points, bands at 12 k-points): 4.9 min on 16 vCPUs (AMD EPYC).", "Together these used 5.4 vCPU-hours."]}}